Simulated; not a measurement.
{"formula": "CaSiO3", "space_group": "C2/c", "property": "effective masses", "method": {"name": "r²SCAN without spin–orbit coupling or phonons, as the bare bands' conductivity masses, averaged over each edge's carriers at 300 K", "program": "The DFT code and BoltzTraP2 26.3.1"}, "notes": ["A carrier's mass is the harmonic mean over directions.", "The distance to the next band is the least at one k-point, among the states within 0.1 eV of the edge.", "Coordinates of k are in the reciprocal axes of the conventional cell.", "The remaining notes are on the crystal's structure and ground state.", "A real form can lie above another if it is made at high pressure or temperature. DFT can also misrank two forms, as r²SCAN puts rutile above anatase, and hcp Co above bcc.", "The gap in r²SCAN is typically 20 to 30% too narrow, by our tests."], "caution": "Some of these results are doubtful; see the notes after them.", "structure": {"cell": {"a": 11.806, "b": 6.846, "c": 10.513, "beta": 111.26}, "sites": [["Ca", "4c", 0.25, 0.25, 0], ["Ca", "8f", 0.0869, 0.2406, 0.499], ["Si", "4e", 0, 0.8407, 0.25], ["Si", "8f", 0.1281, 0.4528, 0.2447], ["O", "4e", 0, 0.358, 0.25], ["O", "8f", 0.0499, 0.0558, 0.8948], ["O", "8f", 0.1116, 0.3061, 0.7478], ["O", "8f", 0.1277, 0.4044, 0.096], ["O", "8f", 0.2293, 0.3989, 0.3877]], "relaxed_in": "r²SCAN", "starting_structure": "a measured one from the Crystallography Open Database"}, "values": {"electron_mass_mₑ": 0.49, "electron_masses_by_direction_mₑ": {"at 5° from a": 0.49, "along b": 0.49, "at 5° from the normal to the ab plane": 0.5}, "electron_density_of_states_mass_mₑ": 0.48, "effective_density_of_conduction_states_at_300_K_per_cm3": 8.5e+18, "conduction_bottom_at": "Γ", "distance_to_the_next_conduction_band_eV": 1.36, "hole_mass_mₑ": 4.4, "hole_masses_by_direction_mₑ": {"at 2° from the normal to the ab plane": 2.7, "at 2° from a": 6.3, "along b": 6.5}, "hole_density_of_states_mass_mₑ": 6.4, "effective_density_of_valence_states_at_300_K_per_cm3": 4.1e+20, "valence_top_at": "near k = (0.12, 0, 0.27)", "distance_to_the_next_valence_band_eV": 0.0}, "ground_state": {"method": "r²SCAN", "program": "dft", "energy_above_hull_meV_per_atom": 17, "magnetic_order": "none"}, "notes_on_the_results": {"notes": ["The remaining notes are on the crystal's structure and ground state.", "The crystal lies 17 meV per atom above another structure of this formula, a measured one (COD 9005777) in space group P-1."], "on_the_method": {"known_error": "We have no test on bands as narrow as its holes', whose masses depend strongly on the functional, and whose real carriers often hop as small polarons, while in our tests the electrons' masses of 12 semiconductors were 8% off HSE06's."}}, "run_times": {"this_property": ["r²SCAN single point with band energies, 6 runs (30 atoms, 24 k-points): from 5 s (bands at 12 k-points) to 53 s (bands at 320 k-points) on 16 vCPUs (AMD EPYC), summing to 3.0 min.", "r²SCAN single point with band energies (30 atoms, 24 k-points, bands at 1 k-point): 18 s on 4 vCPUs (Intel Xeon).", "BoltzTraP2, band interpolation and Boltzmann transport (30 atoms, 7 bands, 566 irreducible k-points): 21 s on 4 vCPUs (AMD EPYC).", "Together these used 50 vCPU-minutes."]}}